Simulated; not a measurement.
{"material": "amorphous Ge₃₀Ga₉Te₃₁Se₃₀", "family": "selector and phase-change alloys", "design": {"base": "Ge", "second": "Te", "second_percent": 31, "third": "Se", "third_percent": 30, "fourth": "Ga", "fourth_percent": 9}, "nominal_atomic_percent": {"Ga": 9.0, "Ge": 30.0, "Se": 30.0, "Te": 31.0}, "method": "One cell of this glass, which learned potentials quenched from the melt and DFT then relaxed. One cell's values scatter about the glass's. The melts were cooled under a load, which was chosen to bring six trial glasses near their measured densities. So fast a quench leaves more disorder than a real glass has, and the composition may really crystallise or unmix. VASP then calculated the cells in r²SCAN+rVV10 at one k-point, without spin. A cell counts as relaxed if no force is over 0.15 eV/Å. A learned potential proposes how the ions follow a strain or a field, and directions in which it slides are pinned. That can leave one cell's modulus a fifth too high. The moduli are Voigt's averages, an upper bound. Neighbours are counted within 0.4 Å of the sum of their covalent radii but not across four-membered rings, and their means are over the atoms. The mean bond length averages each kind of bond's median. The formation energy is from the elements' crystals and molecules, whose runs had their own cutoff and k-meshes, with no correction. The electrons' responses are plain r²SCAN's. The spectrum is of independent electrons on a finer mesh, with the empty bands raised by HSE06's shift. Tauc's line is fitted where α is 100,000 to 400,000 per cm. The index is at 1550 nm, from that spectrum alone. The index leaves out the defects' absorption, below the Tauc gap or under 0.25 eV in r²SCAN. A nearly gapless cell's index can be a fifth from the others'.", "check_against_measurements": {"summary": "Against measurements on chalcogenide films and glasses, this method's mean error, and its root-mean-square error in a change, were: density 3% low and 4% (32 cases, and 1 with no value); Young's modulus 14% low and 20% (32 cases); index 7% high and 11% (18 cases); dielectric constant κ 4% high and 24% (8 cases, and 2 with no value); Tauc gap 22% low and 29% (27 cases). Over amorphous materials of all sorts, they were 1% high and 2% for 50 bond lengths, and 1% high and 13% for 53 coordination numbers. Between like materials the Tauc gap did no better than predicting no change. There were too few cases to judge dielectric constant κ. No formation energy or thermal conductivity was compared.", "properties": {"density": {"bar": "met", "least_change_taken_as_resolved": "10%"}, "Young's modulus": {"bar": "missed, with an error in a change of 20%, against a bar of 13% and 44% for predicting no change", "least_change_taken_as_resolved": "22%"}, "refractive index": {"bar": "missed, with an error in a change of 11%, against a bar of 3.5% and 22% for predicting no change", "least_change_taken_as_resolved": "13%"}, "mean bond length": {"bar": "missed, with an error in a change of 2.7% among films, against a bar of 2% and 22% for predicting no change", "least_change_taken_as_resolved": "4%"}, "mean coordination number": {"bar": "missed, with an error in a change of 13% (15% among films), against a bar of 10% and 69% for predicting no change", "least_change_taken_as_resolved": "17%"}}, "failed": {"Tauc gap, between like materials": "an error in a change of 29%, against a bar of 9% and 24% for predicting no change"}}, "atoms_in_the_cell": {"Ga": 8, "Ge": 29, "Se": 29, "Te": 30}, "density_g_per_cm3": 4.886, "youngs_modulus_gpa": 20.47, "mean_coordination": 2.875, "mean_bond_length_angstrom": 2.541, "formation_energy_ev_per_atom": -0.143, "static_dielectric_constant": 17.69, "refractive_index": 3.363, "tauc_gap_ev": 0.823, "bulk_modulus_gpa": 14.807, "shear_modulus_gpa": 8.062, "electronic_dielectric_constant": 9.852, "hse06_gap_between_levels_at_gamma_ev": 0.948, "failures": [], "structure_from_the_learned_potential": {"cubic_cell_side_angstrom": 14.35, "positions_angstrom": {"Ga": [[0.478, 13.116, 5.957], [9.807, 7.381, 5.999], [3.607, 12.464, 11.027], [11.468, 4.762, 8.464], [5.323, 10.351, 7.951], [6.54, 13.555, 10.315], [12.787, 8.142, 8.199], [14.162, 3.513, 3.613]], "Ge": [[10.334, 12.731, 12.915], [8.85, 11.995, 6.605], [9.053, 3.786, 10.803], [8.217, 1.564, 7.721], [9.382, 3.436, 6.183], [11.174, 13.256, 6.876], [7.999, 14.077, 4.228], [13.991, 10.272, 3.385], [0.818, 5.306, 8.336], [7.389, 5.569, 14.129], [4.708, 9.044, 11.595], [13.377, 9.767, 11.005], [2.321, 3.299, 5.565], [6.537, 9.625, 3.835], [10.923, 4.643, 4.17], [5.371, 8.496, 0.816], [12.672, 4.044, 0.739], [1.46, 1.099, 2.681], [7.102, 3.136, 2.968], [2.938, 3.685, 10.173], [6.664, 11.676, 13.587], [1.204, 2.107, 13.333], [9.456, 4.361, 14.319], [2.843, 9.312, 3.845], [14.318, 13.228, 13.048], [12.274, 10.505, 0.199], [0.672, 6.526, 10.432], [12.751, 6.404, 11.84], [0.456, 12.854, 9.111]], "Se": [[9.376, 5.726, 7.765], [13.074, 5.428, 2.836], [2.888, 5.901, 11.049], [12.86, 12.01, 10.382], [11.48, 2.607, 7.515], [10.495, 10.226, 13.05], [13.164, 5.947, 7.121], [12.127, 9.285, 2.24], [13.889, 0.159, 7.695], [0.022, 2.918, 5.88], [11.745, 4.44, 10.796], [6.69, 3.962, 5.052], [9.724, 6.647, 3.755], [4.782, 12.542, 8.895], [5.196, 10.894, 1.0], [7.822, 10.089, 7.809], [2.906, 10.497, 12.047], [5.365, 13.483, 12.492], [1.882, 14.037, 10.599], [9.445, 2.53, 12.879], [13.545, 1.209, 12.536], [6.643, 0.768, 2.6], [4.222, 7.472, 13.36], [1.452, 11.479, 7.454], [0.924, 3.054, 9.12], [12.438, 12.857, 0.46], [8.39, 12.924, 0.17], [13.508, 1.52, 2.442], [11.588, 8.215, 10.389]], "Te": [[4.262, 7.325, 2.925], [2.594, 13.949, 4.557], [6.804, 13.849, 6.552], [0.801, 4.534, 14.107], [10.236, 0.45, 9.075], [8.636, 11.503, 3.942], [12.983, 12.477, 4.282], [14.341, 9.426, 13.384], [8.851, 12.434, 10.086], [2.952, 5.613, 6.677], [2.26, 0.101, 0.437], [7.246, 8.188, 6.055], [5.61, 4.125, 1.015], [6.624, 1.852, 9.901], [0.825, 8.902, 9.249], [7.157, 9.858, 11.8], [3.577, 2.221, 12.163], [11.202, 6.293, 14.204], [4.571, 10.872, 5.34], [4.647, 8.146, 9.124], [2.486, 3.573, 2.956], [0.673, 8.522, 5.045], [1.79, 10.76, 1.93], [4.862, 3.705, 8.325], [3.725, 1.413, 6.597], [10.301, 0.723, 4.912], [9.753, 3.049, 2.236], [7.306, 5.728, 11.561], [7.861, 7.877, 0.912], [11.45, 9.383, 6.39]]}}, "structure_relaxed_by_dft": {"cubic_cell_side_angstrom": 14.398, "positions_angstrom": {"Ga": [[0.544, 13.254, 5.833], [9.788, 7.281, 6.058], [3.623, 12.526, 10.919], [11.414, 4.815, 8.614], [5.216, 10.238, 8.014], [6.746, 13.472, 10.383], [12.704, 8.203, 8.248], [14.309, 3.498, 3.591]], "Ge": [[10.281, 12.767, 12.811], [9.1, 11.762, 6.828], [8.942, 3.706, 10.907], [8.256, 1.497, 7.847], [9.446, 3.274, 6.196], [11.514, 13.355, 7.09], [8.315, 14.001, 4.359], [13.938, 10.376, 3.43], [0.878, 5.549, 8.135], [7.357, 5.483, 14.264], [4.579, 9.061, 11.624], [13.366, 9.844, 11.038], [2.407, 3.436, 5.583], [6.475, 9.658, 3.851], [11.141, 4.578, 4.237], [5.337, 8.574, 0.793], [12.779, 4.05, 0.753], [1.521, 1.06, 2.631], [7.366, 2.954, 3.005], [2.971, 3.967, 10.15], [6.581, 11.674, 13.551], [1.274, 2.137, 13.269], [9.485, 4.358, 0.033], [2.725, 9.309, 3.893], [0.062, 13.277, 13.068], [12.329, 10.616, 0.182], [0.458, 6.508, 10.335], [12.699, 6.535, 11.946], [0.458, 12.88, 9.055]], "Se": [[9.316, 5.754, 7.878], [13.22, 5.441, 2.824], [2.606, 6.021, 11.297], [12.934, 12.125, 10.437], [11.625, 2.628, 7.724], [10.513, 10.289, 13.128], [13.049, 5.999, 7.178], [12.083, 9.431, 2.224], [13.874, 0.182, 7.649], [0.094, 2.925, 5.869], [11.618, 4.559, 10.954], [6.897, 3.609, 5.137], [9.824, 6.531, 3.817], [4.945, 12.49, 8.884], [5.176, 10.966, 0.986], [7.675, 9.865, 7.822], [2.809, 10.592, 11.961], [5.344, 13.482, 12.452], [1.93, 14.146, 10.419], [9.45, 2.515, 12.989], [13.64, 1.2, 12.571], [7.05, 0.568, 2.615], [4.074, 7.563, 13.464], [1.377, 11.534, 7.34], [0.991, 3.301, 9.015], [12.664, 12.936, 0.429], [8.317, 12.996, 14.354], [13.607, 1.523, 2.376], [11.516, 8.36, 10.43]], "Te": [[4.292, 7.424, 2.947], [2.649, 14.172, 4.588], [7.026, 13.827, 6.609], [0.86, 4.514, 14.188], [10.415, 0.53, 9.188], [8.776, 11.413, 4.064], [12.968, 12.617, 4.268], [14.321, 9.392, 13.417], [9.078, 12.358, 10.139], [2.562, 6.028, 6.108], [2.344, 0.144, 0.347], [7.192, 8.082, 6.02], [5.73, 3.943, 1.171], [6.604, 1.596, 9.92], [0.693, 8.969, 9.252], [7.048, 9.834, 11.801], [3.603, 2.3, 12.015], [11.179, 6.298, 14.369], [4.498, 10.855, 5.407], [4.473, 8.042, 9.204], [2.543, 3.524, 2.927], [0.492, 8.438, 4.951], [1.71, 10.781, 1.99], [4.876, 4.317, 8.411], [4.046, 2.054, 7.079], [10.56, 0.775, 5.058], [9.979, 2.993, 2.243], [7.16, 5.617, 11.702], [7.81, 7.836, 0.963], [11.338, 9.402, 6.394]]}}, "run_times": ["melt and quench on a learned NEP in LAMMPS, and an anneal on PET-MAD-S 1.6, 6 runs (96 to 101 atoms): 1,000 to 1,502 s each on 4 vCPUs (AMD EPYC).", "r²SCAN+rVV10 relaxation in VASP, 6 runs (96 to 101 atoms): 448 to 1,164 s each on 16 vCPUs (AMD EPYC).", "r²SCAN response to a field in VASP, 4 runs (96 to 101 atoms): 1,005 to 2,449 s each on 16 vCPUs (AMD EPYC, Intel Xeon).", "r²SCAN+rVV10 force constants in VASP, 4 runs (96 to 101 atoms): 527 to 1,086 s each on 16 vCPUs (AMD EPYC, Intel Xeon).", "r²SCAN+rVV10 elastic constants in VASP, 6 runs (96 to 101 atoms): 688 to 1,196 s each on 16 vCPUs (AMD EPYC).", "HSE06 levels in VASP, 4 runs (96 to 101 atoms): 194 to 256 s each on 16 vCPUs (AMD EPYC).", "r²SCAN optical spectrum in VASP, 4 runs (96 to 101 atoms): 565 to 802 s each on 16 vCPUs (AMD EPYC)."]}